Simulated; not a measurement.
{"formula": "Ta2Rh3Pt3", "space_group": "Pmmm", "property": "Bader charges", "method": {"name": "r²SCAN, with Bader's analysis of the density", "program": "our DFT code", "known_error": "In our tests on over 100 crystals, our DFT code's and VASP's mean charges of an element differed by 0.01 e in the median, and by about 0.3 e at most, in perchlorates, where our DFT code's match a calculation with all the electrons."}, "notes": ["Sites are numbered by element in the order of the structure's list, and are given only where an element's atoms differ by 0.05 e or more.", "A Bader charge is not an oxidation state: in a salt it's usually smaller, and in an alloy it also counts how the atoms share the space.", "Our own script averages the atoms' charges, and gives any maximum of the density on a bond between two like atoms of a non-metal or metalloid to those atoms.", "Electrons between the atoms, as in an electride, count as an atom's unless the density has a maximum there.", "The values leave out spin–orbit coupling."], "values": {"mean_charges_e": {"Ta": 1.73, "Rh": -0.39, "Pt": -0.76}, "charges_of_unlike_sites_e": {"Rh1": -0.44, "Rh2": -0.3, "Rh3": -0.43, "Pt1": -0.71, "Pt2": -0.79}, "mean_basin_volumes_Å3": {"Ta": 12.0, "Rh": 14.9, "Pt": 17.1}}, "structure": {"cell": {"a": 3.915, "b": 3.961, "c": 7.727}, "sites": [["Ta", "2q", 0, 0, 0.2442], ["Rh", "1b", 0.5, 0, 0], ["Rh", "1d", 0.5, 0, 0.5], ["Rh", "1e", 0, 0.5, 0], ["Pt", "1g", 0, 0.5, 0.5], ["Pt", "2t", 0.5, 0.5, 0.2482]], "relaxed_in": "r²SCAN", "starting_structure": "a calculated one from the Alexandria database"}, "ground_state": {"method": "r²SCAN", "program": "our DFT code", "energy_above_hull_meV_per_atom": 5, "magnetic_order": "none"}, "run_times": {"this_property": ["Our DFT code, r²SCAN single point with Bader charges (8 atoms, 800 k-points): 40 s on 4 vCPUs (AMD EPYC)."]}}